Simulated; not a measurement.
{"formula": "SrAl2Se2S2", "space_group": "Cccm", "property": "band gap under pressure", "method": {"name": "r²SCAN+rVV10, from cells of slightly less and more volume with the shape and atoms relaxed, at 0 K", "program": "dft", "known_error": "In our tests of r²SCAN on nine mostly stiff crystals without moments, the gap's dE/d ln V was on average 1.0 eV from the measured one and its dE/dP 7 meV per GPa, though a soft crystal's error per GPa can be many times that."}, "notes": ["The remaining notes are on the crystal's structure and ground state.", "The gap in r²SCAN+rVV10 is typically 20 to 30% too narrow, by our tests."], "values": {"gap_slope_with_pressure_meV_per_GPa": -33.2, "gap_slope_with_log_volume_eV": 1.27, "least_direct_gap_slope_with_log_volume_eV": 1.13, "hydrostatic_bulk_modulus_GPa": 38.4}, "structure": {"cell": {"a": 6.079, "b": 10.658, "c": 10.779}, "sites": [["Sr", "4a", 0, 0, 0.25], ["Al", "8l", 0.0076, 0.2616, 0], ["Se", "8k", 0.25, 0.25, 0.3322], ["S", "8l", 0.231, 0.0893, 0]], "relaxed_in": "r²SCAN+rVV10", "starting_structure": "a calculated one, made by putting other elements into a structure from the Materials Project or the Crystallography Open Database and relaxing it with the learned potential PET-OMat"}, "ground_state": {"method": "r²SCAN+rVV10", "program": "dft", "energy_above_hull_meV_per_atom": 11, "band_gap_eV": 3.85, "magnetic_order": "none"}, "notes_on_the_results": {"notes": ["With 2% less and more volume (steps of 0.02 in ln V), and the shape and atoms relaxed, the pressure changes by +0.80 and −0.73 GPa, which is a bulk modulus of 38.4 GPa. Each 1% of volume changes a by 0.17%, b by 0.42% and c by 0.41%.", "The r²SCAN+rVV10 gap changes by −27 meV when squeezed and by +24 meV when stretched, so dE/d ln V is 1.27 eV and dE/dP is −33.2 meV per GPa.", "The least direct gap changes by −24 meV when squeezed and by +21 meV when stretched, so its dE/d ln V is 1.13 eV and its dE/dP is −29.4 meV per GPa."]}, "run_times": {"this_property": ["r²SCAN+rVV10 relaxation in a fixed cell, 6 runs (14 atoms, 108 k-points): from 12 s (2 steps) to 27 s (5 steps) on 16 vCPUs (AMD EPYC), summing to 1.8 min.", "r²SCAN+rVV10 single point with band energies, 3 runs (14 atoms, 32 k-points): from 7 s to 8 s (both of those: bands at 25 k-points) on 16 vCPUs (AMD EPYC), summing to 23 s.", "Together these used 35 vCPU-minutes."]}}